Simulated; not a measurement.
{"formula": "BaSrMnO4", "space_group": "I4mm", "property": "phonon spectrum", "method": {"name": "harmonic phonons by finite displacements in r²SCAN+U", "program": "The DFT code for the forces and phonopy 4.13 for the dynamical matrices, with our own scripts for the force constants, their interpolation and the sums", "known_error": "In our tests of r²SCAN on magnetic insulators, mostly with a U, the highest optical frequency at Γ, without any longitudinal shift, was typically 1% from the measured one and at worst 35% (17 crystals), and the entropy, which lacks the spins' part, up to 22% too low (4). Those tests had phonopy's usual interpolation, and not this one, which hasn't been tested against measurement. It's least sure for the softest sound waves, which it can make too stiff or too soft, and so for the displacements, above all in layers, chains or molecules."}, "notes": ["The force constants are from frozen waves at 5 distinct wavevectors, on a superlattice that is at least 7 Å across.", "Its magnetic state has less symmetry than its space group, as has any distortion that comes with it, which can split modes, and where it makes two kinds of one named point, the softer is listed.", "The LO–TO splitting is from Born charges and ε∞ found by perturbation theory with PBEsol+U, on the crystal as relaxed in PBEsol+U, with a U of 3.9 eV on Mn, so the longitudinal modes and the highest frequency are less sure than the rest.", "The optical frequencies at Γ are without the shift of the longitudinal modes.", "On a superlattice under 10 Å across the displacements may be off by 5% or more, since it has few of the long waves on which they rest.", "The sums over the modes are given whether or not the crystal survives to each temperature, and leave out anharmonicity, thermal expansion and the spins' part.", "An instability between the calculated wavevectors could be missed, as could a weak one to a uniform strain.", "The Debye temperature is that of a Debye spectrum with the same mean frequency, and can lie far from the usual one, which rests on the sound waves.", "Wavevectors q are in the reciprocal axes of the conventional cell.", "The remaining notes are on the crystal's structure and ground state.", "In our tests on oxides, the gap in r²SCAN with a U missed measured ones by 0.5 eV on average, and was about as often too wide as too narrow.", "r²SCAN+U can choose the wrong magnetic order, or give one to a crystal that really has none."], "structure": {"cell": {"a": 3.863, "c": 12.923}, "sites": [["Ba", "2a", 0, 0, 0], ["Sr", "2a", 0, 0, 0.2868], ["Mn", "2a", 0, 0, 0.6491], ["O", "2a", 0, 0, 0.4978], ["O", "2a", 0, 0, 0.7974], ["O", "4b", 0, 0.5, 0.1526]], "relaxed_in": "r²SCAN+U (U = 1.7 eV on Mn)", "starting_structure": "a calculated one from the Alexandria database"}, "values": {"has_imaginary_modes": false, "highest_frequency_cm-1": 708, "optical_frequencies_at_gamma_cm-1": [117, 117, 176, 176, 179, 198, 231, 231, 293, 293, 316, 316, 319, 386, 427, 464, 464, 521], "highest_longitudinal_frequency_at_gamma_cm-1": 603, "frequencies_at_zone_boundary_cm-1": {"q = (0, 0, 1)": [56, 56, 102, 102, 110, 160, 176, 176, 217, 230, 230, 292, 292, 318, 318, 319, 403, 464, 464, 513, 593], "q = (1/2, 0, 1/2)": [102, 112, 113, 118, 143, 180, 196, 201, 231, 261, 290, 332, 334, 335, 372, 389, 429, 443, 464, 511, 668], "q = (1/2, 1/2, 0)": [117, 124, 128, 140, 143, 149, 185, 190, 211, 278, 287, 295, 381, 395, 397, 420, 423, 438, 477, 534, 708]}, "dispersion_cm-1": {"(ζ, 0, 0)": {"ζ = 0": [0, 0, 0, 117, 117, 176, 177, 179, 198, 231, 291, 293, 311, 316, 319, 386, 427, 439, 464, 521, 603], "ζ = 1/4*": [73, 79, 115, 116, 130, 153, 187, 206, 230, 246, 259, 307, 320, 330, 361, 389, 430, 449, 456, 503, 647], "ζ = 1/2*": [102, 109, 112, 125, 143, 177, 195, 201, 233, 261, 291, 333, 334, 334, 372, 387, 429, 442, 467, 509, 668], "ζ = 3/4*": [85, 92, 107, 116, 146, 160, 186, 199, 237, 245, 258, 306, 319, 331, 341, 359, 422, 449, 464, 518, 637], "ζ = 1": [56, 56, 102, 102, 110, 160, 176, 176, 217, 230, 230, 292, 292, 318, 318, 319, 403, 464, 464, 513, 593]}, "(ζ, ζ, 0)": {"ζ = 0": [0, 0, 0, 117, 117, 176, 177, 179, 198, 231, 291, 293, 311, 316, 319, 386, 427, 439, 464, 521, 603], "ζ = 1/8*": [50, 68, 92, 112, 124, 156, 198, 203, 206, 245, 273, 292, 309, 325, 355, 388, 426, 445, 466, 505, 628], "ζ = 1/4*": [97, 101, 110, 129, 137, 157, 207, 224, 244, 260, 264, 293, 328, 358, 386, 388, 422, 453, 483, 490, 661], "ζ = 3/8*": [114, 118, 123, 135, 143, 158, 198, 215, 216, 276, 279, 295, 384, 388, 395, 397, 407, 450, 481, 517, 692], "ζ = 1/2": [117, 124, 128, 140, 143, 149, 185, 190, 211, 278, 287, 295, 381, 395, 397, 420, 423, 438, 477, 534, 708]}, "(0, 0, ζ)": {"ζ = 0": [0, 0, 0, 117, 117, 176, 176, 180, 231, 231, 235, 293, 293, 316, 316, 319, 425, 464, 464, 487, 589], "ζ = 1/4*": [20, 20, 36, 115, 115, 176, 176, 178, 231, 231, 233, 293, 293, 316, 316, 319, 421, 464, 464, 492, 589], "ζ = 1/2*": [38, 38, 70, 111, 111, 173, 176, 176, 227, 231, 231, 292, 292, 317, 317, 319, 413, 464, 464, 502, 591], "ζ = 3/4*": [51, 51, 97, 105, 105, 165, 176, 176, 220, 230, 231, 292, 292, 317, 317, 319, 406, 464, 464, 510, 592], "ζ = 1": [56, 56, 102, 102, 110, 160, 176, 176, 217, 230, 230, 292, 292, 318, 318, 319, 403, 464, 464, 513, 593]}}, "density_of_states": {"bin_width_cm-1": 40, "percent_of_modes": [0, 1, 12, 13, 6, 9, 8, 9, 7, 10, 6, 8, 5, 1, 0, 1, 3, 1]}, "mean_frequency_cm-1": 293, "mean_frequency_by_element_cm-1": {"Ba": 127, "Sr": 141, "Mn": 301, "O": 371}, "debye_temperature_of_the_mean_frequency_K": 563, "widest_gap_cm-1": 55, "branch_groups": [{"branches": 20, "range_cm-1": [0, 534], "kinetic_energy_percent": {"O": 55, "Ba": 15, "Sr": 15, "Mn": 15}}, {"branches": 1, "range_cm-1": [589, 708], "kinetic_energy_percent": {"O": 95}}], "zero_point_energy_meV_per_atom": 54.6, "vibrational_free_energy_meV_per_atom": {"50 K": 54, "100 K": 53, "200 K": 42, "298 K": 23, "600 K": -74, "1000 K": -259}, "vibrational_entropy_J_per_K_mol_atoms": {"50 K": 1.3, "100 K": 5.5, "200 K": 14.7, "298 K": 22.3, "600 K": 38.0, "1000 K": 50.4}, "isochoric_heat_capacity_J_per_K_mol_atoms": {"50 K": 3.3, "100 K": 9.4, "200 K": 17.2, "298 K": 20.7, "600 K": 23.7, "1000 K": 24.5}, "isochoric_specific_heat_at_298_K_J_per_g_K": 0.421, "mean_on_site_force_constant_N_per_m": {"Ba": 149, "Sr": 115, "Mn": 334, "O": 146}, "rms_displacement_along_one_axis_at_298_K_Å": {"Ba": 0.066, "Sr": 0.074, "Mn": 0.056, "O": 0.08}, "rms_displacement_along_one_axis_at_0_K_Å": {"Ba": 0.033, "Sr": 0.039, "Mn": 0.035, "O": 0.057}, "rms_displacement_by_axis_at_298_K_Å": {"Ba": {"c": 0.065, "perpendicular to c": 0.067}, "Sr": {"c": 0.072, "perpendicular to c": 0.075}, "Mn": {"c": 0.058, "perpendicular to c": 0.055}, "O": {"c": 0.082, "perpendicular to c": 0.078}}}, "ground_state": {"method": "r²SCAN+U", "program": "dft", "energy_above_hull_meV_per_atom": 42, "magnetic_order": "antiferromagnetic"}, "notes_on_the_results": {"notes": ["For the interpolation, each force constant, apart from the dipoles' part, which is summed by Ewald's method, is shared among its pair's periodic images, with weights that fall as the seventh power of their distance, and the shares are then adjusted to meet Born and Huang's conditions of rotational invariance and zero stress. That leaves the modes at the superlattice's own wavevectors as they were calculated.", "The zone's boundary is listed only where a wave doubles the cell. The softest mode there has 47% of its kinetic energy on Ba, 19% on O, 17% on Mn and 17% on Sr, and moves the atoms mostly perpendicular to c.", "The forces are those of its calculated antiferromagnetic order at 0 K.", "The dispersion's lines are in the reciprocal axes of the conventional cell, and run from Γ up to the wave that doubles the primitive cell. A point with * is interpolated, which is least sure for the lowest branches, and can make a real mode imaginary, or an imaginary one real. At ζ = 0 the longitudinal modes have their shift for that direction. On a superlattice under 10 Å across, a low mode with * can be off by half or more, as one was in our test of HfVGe. The moments make some equivalent directions unlike. Each line is only one of those, and its indices don't say which."]}, "run_times": {"this_property": ["r²SCAN+U single point, 57 runs (spin-polarised): from 25 s (14 atoms, 256 k-points) to 2.5 min (28 atoms, 128 k-points) on 16 vCPUs (Intel Xeon), summing to 62 min.", "PBEsol+U single point, 3 runs (14 atoms, spin-polarised): from 20 s (75 k-points) to 56 s (256 k-points) on 4 vCPUs (Intel Xeon), summing to 1.9 min.", "PBEsol+U relaxation (14 atoms, 120 k-points, spin-polarised, 6 steps): 16 s on 16 vCPUs (Intel Xeon).", "PBEsol+U single point with band energies (14 atoms, 200 k-points, bands at 133 k-points, spin-polarised): 50 s on 16 vCPUs (Intel Xeon).", "PBEsol+U single point with band energies (14 atoms, 200 k-points, bands at 8 k-points, spin-polarised): 36 s on 4 vCPUs (Intel Xeon).", "PBEsol+U DFPT permittivity and Born charges with their ground state (14 atoms, 200 k-points, 540-point k-mesh for the density and further k-points of its own for the field's response, spin-polarised): 6.4 min on 16 vCPUs (Intel Xeon).", "phonopy, phonon spectrum and thermal properties from given force constants (7 atoms): 3 s on 4 vCPUs (AMD EPYC).", "phonopy, phonon spectrum and thermal properties from given force constants (7 atoms): 8 s on 1 vCPU (Intel Xeon).", "phonopy, phonon density of states from given force constants (7 atoms): 4 s on 1 vCPU (Intel Xeon).", "phonopy, phonon dispersion from given force constants (7 atoms): 1 s on 1 vCPU (Intel Xeon).", "Together these used 19 vCPU-hours."]}}